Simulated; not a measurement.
{"material": "monolayer GaSe on Os(0001)", "family": "contacts to monolayer semiconductors", "design": {"channel": "GaSe", "contact": "Os", "face": null}, "system": "monolayer GaSe on Os(0001)", "channel": "GaSe", "contact": "Os", "contact_structure": "hcp", "contact_face": "(0001)", "method": "One unstrained sheet on a slab of the contact, relaxed in r²SCAN+rVV10 by our DFT code, with 0.1 eV of Gaussian smearing, from a structure that the learned potential PET-MAD had chosen and relaxed. The free sheet's HSE06 band edges, with spin–orbit shifts from r²SCAN in VASP, are placed by the electrostatic potential at the sheet's innermost atoms. The values are the cells' weighted mean.", "check_against_measurements": {"summary": "Against published spectra of 18 monolayers on clean conductors (such as those of Bruix et al.), hole barriers were 0.20 eV off (root mean square, and 0.64 at worst), and the change from one channel to another 0.13 eV off, while three monolayer transistors' electron barriers (Xing et al. and Liu et al.) were 0.16 to 0.63 eV under the calculated ones. The change from one contact to another is much less sure: in those spectra it was 0.23 eV off, no better than predicting no change (0.20), and in devices, mostly of thicker flakes that were calculated as one sheet, it was 0.34 eV off against 0.42, a gain that rests on one laboratory's series, with only 5 of 14 large calculated changes measured at half their size or more. One more measured contact gave no result, as its relaxation didn't settle. A later comparison, with one spectrum each of MoSSe, WSSe, PtTe₂, phosphorene, arsenene and PbI₂ (such as that of Sakano et al.), was worse: their hole barriers were 0.38 eV off (0.73 for phosphorene), and a change of channel 0.41 eV, against 0.73 for predicting none. Beyond those, only the dichalcogenides of Mo and W, PtSe₂, InSe and GaSe were compared. The other properties, the metallic compounds and most of the other contacts weren't.", "properties": {"electron barrier": {"bar": "missed, with an error of 0.23 eV in a change of contact in spectra, against 0.20 for predicting no change, though it met the bar in devices and, over all the spectra, for a change of channel", "least_change_taken_as_resolved": "0.45 eV"}, "hole barrier": {"bar": "missed, with an error of 0.23 eV in a change of contact in spectra, against 0.20 for predicting no change, though it met the bar in devices and, over all the spectra, for a change of channel", "least_change_taken_as_resolved": "0.45 eV"}}, "failed": {"a barrier's change between two contacts, against spectra": "an error in a change of 0.23 eV, against a bar of 0.40 and 0.20 for predicting no change, though it beat that against devices"}}, "limits": "This is an ideal, clean and static contact to an undoped sheet, unlike a metal that is evaporated straight onto one. The free sheet's edges are moved rigidly, which leaves out the contact's screening of the gap and the mixing of their states. Barriers read from transistors can be far lower. Only pure Fe, Co and Ni have spin, and no charge density wave is looked for, though a contact's free top layer can relax into one. The sheet can shift one thin slab's work function by up to about 0.3 eV.", "caution": "Some of these results are doubtful; see the notes after them.", "definitions": "The electron barrier is the sheet's conduction edge less the Fermi level, and the hole barrier the Fermi level less its valence edge. The spacing is between the two facing planes of atoms. The work of separation parts the two without letting either relax.", "free_sheet": {"structure": "GaSe type", "lattice_A": [3.75, 3.75], "ionisation_energy_eV": 6.312, "electron_affinity_eV": 3.324}, "values": {"electron_barrier_eV": 0.833, "hole_barrier_eV": 2.155, "work_function_of_slab_underside_eV": 5.465, "vacuum_level_change_on_adding_sheet_eV": -1.295, "rigid_work_of_separation_J_per_m2": 0.912, "spacing_between_outer_planes_A": 2.469}, "cells": [{"contact_thickness": "5 planes", "contact_strains": [0.0076, 0.0076], "area_A2": 85.26, "weight": 0.5, "values": {"electron_barrier_eV": 0.83, "hole_barrier_eV": 2.158, "work_function_of_slab_underside_eV": 5.454, "vacuum_level_change_on_adding_sheet_eV": -1.289, "rigid_work_of_separation_J_per_m2": 0.922, "spacing_between_outer_planes_A": 2.47}, "largest_force_eV_per_A": 0.039, "structure_from_learned_potential": {"cell_A": [[-1.875, 9.743, 0.0], [-7.5, -6.496, 0.0], [0.0, 0.0, 30.05]], "symbols": ["Ga", "Ga", "Se", "Se", "Ga", "Ga", "Se", "Se", "Ga", "Ga", "Se", "Se", "Ga", "Ga", "Se", "Se", "Ga", "Ga", "Se", "Se", "Ga", "Ga", "Se", "Se", "Ga", "Ga", "Se", "Se", "Os", "Os", "Os", "Os", "Os", "Os", "Os", "Os", "Os", "Os", "Os", "Os", "Os", "Os", "Os", "Os", "Os", "Os", "Os", "Os", "Os", "Os", "Os", "Os", "Os", "Os", "Os", "Os", "Os", "Os", "Os", "Os", "Os", "Os", "Os", "Os", "Os", "Os", "Os", "Os", "Os", "Os", "Os", "Os", "Os", "Os", "Os", "Os", "Os", "Os", "Os", "Os", "Os", "Os", "Os", "Os", "Os", "Os", "Os", "Os", "Os", "Os", "Os", "Os", "Os"], "positions_A": [[-9.549, -2.684, 21.822], [-9.555, -2.685, 19.381], [-9.529, -0.482, 22.911], [-9.523, -0.598, 18.073], [-11.39, 0.594, 21.706], [-11.382, 0.57, 19.234], [-11.381, 2.742, 22.914], [-11.477, 2.793, 18.068], [-7.666, 0.584, 21.701], [-7.646, 0.599, 19.228], [-7.663, 2.731, 22.911], [-7.564, 2.793, 18.066], [-9.52, 3.812, 21.704], [-9.539, 3.817, 19.232], [-9.478, 5.987, 22.853], [-9.654, 5.966, 18.044], [-3.901, 0.612, 21.821], [-3.894, 0.617, 19.379], [-3.898, 2.747, 23.05], [-3.896, 2.746, 18.129], [-5.747, 3.814, 21.822], [-5.741, 3.803, 19.381], [-5.792, 6.036, 22.853], [-5.682, 5.888, 18.044], [-7.649, 7.076, 21.575], [-7.646, 7.077, 19.049], [-7.678, 9.205, 22.852], [-7.601, 9.371, 18.036], [-0.001, -0.009, 15.476], [-1.116, 2.498, 15.548], [-2.716, 0.218, 15.548], [-4.323, -1.995, 15.478], [-5.912, -4.252, 15.479], [-2.291, 5.032, 15.548], [-3.894, 2.749, 15.586], [-5.499, 0.468, 15.548], [-7.072, -1.748, 15.48], [-3.452, 7.497, 15.476], [-5.068, 5.278, 15.549], [-6.675, 2.992, 15.548], [-8.228, 0.755, 15.476], [-1.442, -0.666, 13.433], [-2.596, 1.832, 13.433], [-4.183, -0.416, 13.433], [-5.77, -2.665, 13.433], [-7.356, -4.913, 13.433], [-3.75, 4.33, 13.433], [-5.337, 2.082, 13.433], [-6.924, -0.167, 13.433], [-1.01, 4.081, 13.433], [-4.904, 6.829, 13.433], [-6.491, 4.58, 13.433], [-8.077, 2.332, 13.433], [-2.164, 6.579, 13.433], [0.0, 0.0, 11.258], [-1.154, 2.498, 11.258], [-2.741, 0.25, 11.258], [-4.327, -1.999, 11.258], [-5.914, -4.247, 11.258], [-2.308, 4.997, 11.258], [-3.894, 2.748, 11.258], [-5.481, 0.5, 11.258], [-7.068, -1.749, 11.258], [-3.462, 7.495, 11.258], [-5.048, 5.246, 11.258], [-6.635, 2.998, 11.258], [-8.222, 0.75, 11.258], [-1.442, -0.666, 9.079], [-2.596, 1.832, 9.079], [-4.183, -0.416, 9.079], [-5.77, -2.665, 9.079], [-7.356, -4.913, 9.079], [-3.75, 4.33, 9.079], [-5.337, 2.082, 9.079], [-6.924, -0.167, 9.079], [-1.01, 4.081, 9.079], [-4.904, 6.829, 9.079], [-6.491, 4.58, 9.079], [-8.077, 2.332, 9.079], [-2.164, 6.579, 9.079], [0.0, 0.0, 7.0], [-1.154, 2.498, 7.0], [-2.741, 0.25, 7.0], [-4.327, -1.999, 7.0], [-5.914, -4.247, 7.0], [-2.308, 4.997, 7.0], [-3.894, 2.748, 7.0], [-5.481, 0.5, 7.0], [-7.068, -1.749, 7.0], [-3.462, 7.495, 7.0], [-5.048, 5.246, 7.0], [-6.635, 2.998, 7.0], [-8.222, 0.75, 7.0]]}, "structure_after_dft": {"cell_A": [[-1.875, 9.743, 0.0], [-7.5, -6.496, 0.0], [0.0, 0.0, 30.05]], "symbols": ["Ga", "Ga", "Se", "Se", "Ga", "Ga", "Se", "Se", "Ga", "Ga", "Se", "Se", "Ga", "Ga", "Se", "Se", "Ga", "Ga", "Se", "Se", "Ga", "Ga", "Se", "Se", "Ga", "Ga", "Se", "Se", "Os", "Os", "Os", "Os", "Os", "Os", "Os", "Os", "Os", "Os", "Os", "Os", "Os", "Os", "Os", "Os", "Os", "Os", "Os", "Os", "Os", "Os", "Os", "Os", "Os", "Os", "Os", "Os", "Os", "Os", "Os", "Os", "Os", "Os", "Os", "Os", "Os", "Os", "Os", "Os", "Os", "Os", "Os", "Os", "Os", "Os", "Os", "Os", "Os", "Os", "Os", "Os", "Os", "Os", "Os", "Os", "Os", "Os", "Os", "Os", "Os", "Os", "Os", "Os", "Os"], "positions_A": [[-9.552, -2.7, 21.747], [-9.55, -2.686, 19.322], [-9.526, -0.48, 22.8], [-9.533, -0.588, 17.973], [-11.388, 0.596, 21.606], [-11.394, 0.568, 19.146], [-11.373, 2.743, 22.8], [-11.461, 2.804, 17.972], [-7.66, 0.581, 21.606], [-7.629, 0.588, 19.146], [-7.658, 2.73, 22.8], [-7.559, 2.779, 17.974], [-9.511, 3.817, 21.606], [-9.53, 3.839, 19.146], [-9.477, 5.975, 22.783], [-9.629, 5.989, 17.936], [-3.907, 0.627, 21.746], [-3.894, 0.62, 19.321], [-3.894, 2.747, 22.989], [-3.893, 2.748, 18.085], [-5.723, 3.818, 21.747], [-5.734, 3.812, 19.322], [-5.774, 6.041, 22.783], [-5.706, 5.902, 17.938], [-7.644, 7.077, 21.556], [-7.643, 7.078, 19.04], [-7.682, 9.215, 22.783], [-7.593, 9.343, 17.936], [-0.004, -0.035, 15.475], [-1.126, 2.489, 15.527], [-2.713, 0.22, 15.524], [-4.325, -2.0, 15.478], [-5.916, -4.249, 15.478], [-2.295, 5.036, 15.524], [-3.894, 2.748, 15.536], [-5.503, 0.48, 15.527], [-7.068, -1.746, 15.478], [-3.429, 7.509, 15.475], [-5.054, 5.276, 15.527], [-6.675, 2.989, 15.525], [-8.25, 0.771, 15.475], [-1.442, -0.666, 13.445], [-2.596, 1.832, 13.445], [-4.183, -0.416, 13.445], [-5.77, -2.665, 13.445], [-7.356, -4.913, 13.445], [-3.75, 4.33, 13.445], [-5.337, 2.082, 13.445], [-6.924, -0.167, 13.445], [-1.01, 4.081, 13.445], [-4.904, 6.829, 13.445], [-6.491, 4.58, 13.445], [-8.077, 2.332, 13.445], [-2.164, 6.579, 13.445], [0.0, 0.0, 11.279], [-1.154, 2.498, 11.279], [-2.741, 0.25, 11.279], [-4.327, -1.999, 11.279], [-5.914, -4.247, 11.279], [-2.308, 4.997, 11.279], [-3.894, 2.748, 11.279], [-5.481, 0.5, 11.279], [-7.068, -1.749, 11.279], [-3.462, 7.495, 11.279], [-5.048, 5.246, 11.279], [-6.635, 2.998, 11.279], [-8.222, 0.75, 11.279], [-1.442, -0.666, 9.116], [-2.596, 1.832, 9.116], [-4.183, -0.416, 9.116], [-5.77, -2.665, 9.116], [-7.356, -4.913, 9.116], [-3.75, 4.33, 9.116], [-5.337, 2.082, 9.116], [-6.924, -0.167, 9.116], [-1.01, 4.081, 9.116], [-4.904, 6.829, 9.116], [-6.491, 4.58, 9.116], [-8.077, 2.332, 9.116], [-2.164, 6.579, 9.116], [0.0, 0.0, 7.058], [-1.154, 2.498, 7.058], [-2.741, 0.25, 7.058], [-4.327, -1.999, 7.058], [-5.914, -4.247, 7.058], [-2.308, 4.997, 7.058], [-3.894, 2.748, 7.058], [-5.481, 0.5, 7.058], [-7.068, -1.749, 7.058], [-3.462, 7.495, 7.058], [-5.048, 5.246, 7.058], [-6.635, 2.998, 7.058], [-8.222, 0.75, 7.058]]}}, {"contact_thickness": "6 planes", "contact_strains": [0.0076, 0.0076], "area_A2": 85.26, "weight": 0.5, "values": {"electron_barrier_eV": 0.837, "hole_barrier_eV": 2.151, "work_function_of_slab_underside_eV": 5.475, "vacuum_level_change_on_adding_sheet_eV": -1.3, "rigid_work_of_separation_J_per_m2": 0.903, "spacing_between_outer_planes_A": 2.467}, "largest_force_eV_per_A": 0.036, "structure_from_learned_potential": {"cell_A": [[-1.875, 9.743, 0.0], [-7.5, -6.496, 0.0], [0.0, 0.0, 32.204]], "symbols": ["Ga", "Ga", "Se", "Se", "Ga", "Ga", "Se", "Se", "Ga", "Ga", "Se", "Se", "Ga", "Ga", "Se", "Se", "Ga", "Ga", "Se", "Se", "Ga", "Ga", "Se", "Se", "Ga", "Ga", "Se", "Se", "Os", "Os", "Os", "Os", "Os", "Os", "Os", "Os", "Os", "Os", "Os", "Os", "Os", "Os", "Os", "Os", "Os", "Os", "Os", "Os", "Os", "Os", "Os", "Os", "Os", "Os", "Os", "Os", "Os", "Os", "Os", "Os", "Os", "Os", "Os", "Os", "Os", "Os", "Os", "Os", "Os", "Os", "Os", "Os", "Os", "Os", "Os", "Os", "Os", "Os", "Os", "Os", "Os", "Os", "Os", "Os", "Os", "Os", "Os", "Os", "Os", "Os", "Os", "Os", "Os", "Os", "Os", "Os", "Os", "Os", "Os", "Os", "Os", "Os", "Os", "Os", "Os", "Os"], "positions_A": [[-14.412, -0.17, 23.98], [-14.39, -0.193, 21.54], [-14.457, 2.053, 25.008], [-14.336, 1.891, 20.203], [-16.317, 3.093, 23.734], [-16.3, 3.08, 21.21], [-16.342, 5.222, 25.011], [-16.254, 5.374, 20.195], [-12.551, 3.103, 23.86], [-12.534, 3.067, 21.39], [-12.546, 5.251, 25.069], [-12.627, 5.291, 20.228], [-14.441, 6.368, 23.975], [-14.421, 6.364, 21.535], [-14.438, 8.503, 25.204], [-14.423, 8.492, 20.286], [-8.83, 3.095, 23.859], [-8.798, 3.101, 21.386], [-8.826, 5.242, 25.07], [-8.713, 5.294, 20.226], [-10.684, 6.323, 23.865], [-10.688, 6.317, 21.392], [-10.643, 8.498, 25.015], [-10.805, 8.464, 20.201], [-12.588, 9.568, 23.979], [-12.581, 9.554, 21.539], [-12.568, 11.77, 25.067], [-12.549, 11.643, 20.232], [-0.006, 0.006, 17.634], [-1.155, 2.489, 17.634], [-2.73, 0.252, 17.635], [-4.346, -1.968, 17.707], [-5.954, -4.253, 17.707], [-2.27, 4.996, 17.706], [-3.869, 2.716, 17.707], [-5.477, 0.504, 17.637], [-7.065, -1.753, 17.637], [-3.445, 7.531, 17.706], [-5.048, 5.247, 17.745], [-6.653, 2.966, 17.707], [-8.225, 0.751, 17.638], [-1.442, -0.666, 15.592], [-2.596, 1.832, 15.592], [-4.183, -0.416, 15.592], [-5.77, -2.665, 15.592], [-7.356, -4.913, 15.592], [-3.75, 4.33, 15.592], [-5.337, 2.082, 15.592], [-6.924, -0.167, 15.592], [-1.01, 4.081, 15.592], [-4.904, 6.829, 15.592], [-6.491, 4.58, 15.592], [-8.077, 2.332, 15.592], [-2.164, 6.579, 15.592], [0.0, 0.0, 13.414], [-1.154, 2.498, 13.414], [-2.741, 0.25, 13.414], [-4.327, -1.999, 13.414], [-5.914, -4.247, 13.414], [-2.308, 4.997, 13.414], [-3.894, 2.748, 13.414], [-5.481, 0.5, 13.414], [-7.068, -1.749, 13.414], [-3.462, 7.495, 13.414], [-5.048, 5.246, 13.414], [-6.635, 2.998, 13.414], [-8.222, 0.75, 13.414], [-1.442, -0.666, 11.26], [-2.596, 1.832, 11.26], [-4.183, -0.416, 11.26], [-5.77, -2.665, 11.26], [-7.356, -4.913, 11.26], [-3.75, 4.33, 11.26], [-5.337, 2.082, 11.26], [-6.924, -0.167, 11.26], [-1.01, 4.081, 11.26], [-4.904, 6.829, 11.26], [-6.491, 4.58, 11.26], [-8.077, 2.332, 11.26], [-2.164, 6.579, 11.26], [0.0, 0.0, 9.079], [-1.154, 2.498, 9.079], [-2.741, 0.25, 9.079], [-4.327, -1.999, 9.079], [-5.914, -4.247, 9.079], [-2.308, 4.997, 9.079], [-3.894, 2.748, 9.079], [-5.481, 0.5, 9.079], [-7.068, -1.749, 9.079], [-3.462, 7.495, 9.079], [-5.048, 5.246, 9.079], [-6.635, 2.998, 9.079], [-8.222, 0.75, 9.079], [-1.442, -0.666, 7.0], [-2.596, 1.832, 7.0], [-4.183, -0.416, 7.0], [-5.77, -2.665, 7.0], [-7.356, -4.913, 7.0], [-3.75, 4.33, 7.0], [-5.337, 2.082, 7.0], [-6.924, -0.167, 7.0], [-1.01, 4.081, 7.0], [-4.904, 6.829, 7.0], [-6.491, 4.58, 7.0], [-8.077, 2.332, 7.0], [-2.164, 6.579, 7.0]]}, "structure_after_dft": {"cell_A": [[-1.875, 9.743, 0.0], [-7.5, -6.496, 0.0], [0.0, 0.0, 32.204]], "symbols": ["Ga", "Ga", "Se", "Se", "Ga", "Ga", "Se", "Se", "Ga", "Ga", "Se", "Se", "Ga", "Ga", "Se", "Se", "Ga", "Ga", "Se", "Se", "Ga", "Ga", "Se", "Se", "Ga", "Ga", "Se", "Se", "Os", "Os", "Os", "Os", "Os", "Os", "Os", "Os", "Os", "Os", "Os", "Os", "Os", "Os", "Os", "Os", "Os", "Os", "Os", "Os", "Os", "Os", "Os", "Os", "Os", "Os", "Os", "Os", "Os", "Os", "Os", "Os", "Os", "Os", "Os", "Os", "Os", "Os", "Os", "Os", "Os", "Os", "Os", "Os", "Os", "Os", "Os", "Os", "Os", "Os", "Os", "Os", "Os", "Os", "Os", "Os", "Os", "Os", "Os", "Os", "Os", "Os", "Os", "Os", "Os", "Os", "Os", "Os", "Os", "Os", "Os", "Os", "Os", "Os", "Os", "Os", "Os", "Os"], "positions_A": [[-14.38, -0.166, 23.894], [-14.393, -0.16, 21.466], [-14.421, 2.046, 24.954], [-14.372, 1.929, 20.07], [-16.302, 3.088, 23.745], [-16.298, 3.087, 21.228], [-16.338, 5.236, 24.957], [-16.257, 5.335, 20.074], [-12.546, 3.098, 23.76], [-12.556, 3.068, 21.298], [-12.531, 5.247, 24.948], [-12.616, 5.309, 20.127], [-14.444, 6.376, 23.895], [-14.439, 6.362, 21.468], [-14.425, 8.5, 25.128], [-14.423, 8.5, 20.243], [-8.811, 3.086, 23.762], [-8.778, 3.09, 21.3], [-8.813, 5.239, 24.948], [-8.715, 5.283, 20.127], [-10.668, 6.327, 23.762], [-10.685, 6.351, 21.3], [-10.643, 8.476, 24.957], [-10.763, 8.494, 20.07], [-12.576, 9.546, 23.894], [-12.561, 9.556, 21.466], [-12.556, 11.767, 24.947], [-12.562, 11.662, 20.124], [-0.031, 0.02, 17.624], [-1.156, 2.46, 17.624], [-2.707, 0.267, 17.624], [-4.333, -1.974, 17.672], [-5.95, -4.256, 17.67], [-2.283, 4.99, 17.672], [-3.868, 2.721, 17.67], [-5.482, 0.496, 17.63], [-7.07, -1.747, 17.63], [-3.452, 7.531, 17.669], [-5.048, 5.247, 17.69], [-6.653, 2.98, 17.673], [-8.218, 0.751, 17.63], [-1.442, -0.666, 15.591], [-2.596, 1.832, 15.591], [-4.183, -0.416, 15.591], [-5.77, -2.665, 15.591], [-7.356, -4.913, 15.591], [-3.75, 4.33, 15.591], [-5.337, 2.082, 15.591], [-6.924, -0.167, 15.591], [-1.01, 4.081, 15.591], [-4.904, 6.829, 15.591], [-6.491, 4.58, 15.591], [-8.077, 2.332, 15.591], [-2.164, 6.579, 15.591], [0.0, 0.0, 13.449], [-1.154, 2.498, 13.449], [-2.741, 0.25, 13.449], [-4.327, -1.999, 13.449], [-5.914, -4.247, 13.449], [-2.308, 4.997, 13.449], [-3.894, 2.748, 13.449], [-5.481, 0.5, 13.449], [-7.068, -1.749, 13.449], [-3.462, 7.495, 13.449], [-5.048, 5.246, 13.449], [-6.635, 2.998, 13.449], [-8.222, 0.75, 13.449], [-1.442, -0.666, 11.264], [-2.596, 1.832, 11.264], [-4.183, -0.416, 11.264], [-5.77, -2.665, 11.264], [-7.356, -4.913, 11.264], [-3.75, 4.33, 11.264], [-5.337, 2.082, 11.264], [-6.924, -0.167, 11.264], [-1.01, 4.081, 11.264], [-4.904, 6.829, 11.264], [-6.491, 4.58, 11.264], [-8.077, 2.332, 11.264], [-2.164, 6.579, 11.264], [0.0, 0.0, 9.128], [-1.154, 2.498, 9.128], [-2.741, 0.25, 9.128], [-4.327, -1.999, 9.128], [-5.914, -4.247, 9.128], [-2.308, 4.997, 9.128], [-3.894, 2.748, 9.128], [-5.481, 0.5, 9.128], [-7.068, -1.749, 9.128], [-3.462, 7.495, 9.128], [-5.048, 5.246, 9.128], [-6.635, 2.998, 9.128], [-8.222, 0.75, 9.128], [-1.442, -0.666, 7.065], [-2.596, 1.832, 7.065], [-4.183, -0.416, 7.065], [-5.77, -2.665, 7.065], [-7.356, -4.913, 7.065], [-3.75, 4.33, 7.065], [-5.337, 2.082, 7.065], [-6.924, -0.167, 7.065], [-1.01, 4.081, 7.065], [-4.904, 6.829, 7.065], [-6.491, 4.58, 7.065], [-8.077, 2.332, 7.065], [-2.164, 6.579, 7.065]]}}], "notes_on_the_results": {"notes": ["some of the sheet's atoms lie about a bond's length from the contact's, so mixed states may lie in its gap"]}, "run_times": ["starting structure from the learned potential PET-MAD, 2 runs (93 to 106 atoms): 49 to 61 s each on 16 vCPUs (AMD EPYC).", "r²SCAN+rVV10 relaxation in our DFT code (93 atoms): 503 s on 16 vCPUs (AMD EPYC).", "r²SCAN+rVV10 single point in our DFT code, 2 runs (93 to 106 atoms): 201 to 215 s each on 60 vCPUs (Intel Xeon).", "r²SCAN+rVV10 single points on the whole and its two parts in our DFT code (93 atoms): 201 s on 16 vCPUs (AMD EPYC).", "r²SCAN+rVV10 relaxation in our DFT code (106 atoms): 390 s on 60 vCPUs (Intel Xeon).", "r²SCAN+rVV10 single points on the whole and its two parts in our DFT code (106 atoms): 170 s on 60 vCPUs (Intel Xeon)."]}